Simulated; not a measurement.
{"formula": "SrCl2", "space_group": "Fm-3m", "property": "the electronic and static permittivities, Born charges and optical vibrations at Γ", "method": {"name": "the dielectric response, starting from the crystal as relaxed in B3LYP", "program": "our DFT code", "run_in": "B3LYP", "as_run": ["Our DFT code calculated the response to a field and the vibrations at Γ by perturbation theory in B3LYP, for the relaxed crystal."], "by_quantity": ["birefringence: B3LYP, of the electrons alone, at long wavelengths; in size", "refractive index: B3LYP, of the electrons alone, at long wavelengths"], "in_general": "Perturbation theory gives the electronic permittivity and, except in most magnets, the Born charges. Where it can't take the ground state's functional, another stands in. Harmonic vibrations give the ions' part. Against measurements, r²SCAN's electronic permittivity was typically 5% off (HSE06's 2%), at worst 31% high or 66% low, and the top frequency 3%. Across 120 crystals, r²SCAN's static permittivity was typically 4% off below 20, and 21% above. Our DFT code gives the electrons' response and force constants. A repeat uses VASP. Our own scripts take slopes where runs give only forces or Berry phases, impose symmetry and sum rules, find the modes, and apply Gonze and Lee's formulas."}, "notes": ["Our DFT code calculated the response to a field and the vibrations at Γ by perturbation theory in B3LYP, for the relaxed crystal."], "values": {"electronic_permittivity": 2.66, "static_permittivity": 8.2, "refractive_index": 1.63, "birefringence": 0, "lowest_optical_vibration_at_Γ_in_cm⁻¹": 124, "highest_vibration_at_Γ_without_the_longitudinal_shift_in_cm⁻¹": 173, "highest_vibration_at_Γ_with_the_longitudinal_shift_in_cm⁻¹": 218}, "structure": {"cell": {"a": 7.091}, "sites": [["Sr", "4a", 0, 0, 0], ["Cl", "8c", 0.25, 0.25, 0.25]], "relaxed_in": "B3LYP", "starting_structure": "a measured one from the Crystallography Open Database"}, "notes_on_the_results": {"notes": ["Electronic permittivity ε∞, with the ions held: 2.66. Well below the gap and above the vibrations, the mean gives a refractive index of 1.630.", "Born charges in e, as means over directions: Sr +2.46, Cl −1.23.", "Static permittivity, with the ions free and the cell held: 8.18. The ions' part comes from the vibration at 124 cm⁻¹, whose kinetic energy is 55% Cl and 45% Sr.", "Optical vibrations at Γ, without the longitudinal shift, in cm⁻¹: 124* (×3), 173 (×3). Those marked * are infrared-active. The lowest one's kinetic energy is 55% Cl and 45% Sr, and the highest one's 100% Cl. With the field that a long polar wave brings, the highest frequency in any direction is 218 cm⁻¹, and that vibration's kinetic energy is 55% Cl and 45% Sr."]}, "run_times": {"this_calculation": ["Our DFT code, B3LYP DFPT Γ-point phonons with their ground state (3 atoms, 5×5×5 k-mesh): 26 s on 16 vCPUs (Intel Xeon).", "Our DFT code, B3LYP single point (3 atoms, 3×3×3 k-mesh): 2 s on 16 vCPUs (Intel Xeon).", "Our DFT code, B3LYP DFPT permittivity and Born charges with their ground state (3 atoms, 3×3×3 k-mesh): 9 s on 16 vCPUs (Intel Xeon).", "Together these used 9.9 vCPU-minutes."]}}